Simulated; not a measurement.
{"formula": "NbOI2Br", "space_group": "C2", "property": "band gap under pressure", "method": {"name": "r²SCAN+rVV10, from cells of slightly less and more volume with the shape and atoms relaxed, at 0 K", "program": "dft", "known_error": "In our tests of r²SCAN on nine mostly stiff crystals without moments, the gap's dE/d ln V was on average 1.0 eV from the measured one and its dE/dP 7 meV per GPa, though a soft crystal's error per GPa can be many times that."}, "notes": ["Its molecules, chains or layers are only weakly bound to one another, so the modulus, and any slope per GPa, is rough.", "The slopes leave out spin–orbit coupling, which can change them.", "The remaining notes are on the crystal's structure and ground state.", "The gap of a halide in r²SCAN+rVV10 is typically 25 to 35% too narrow, by our tests.", "With spin–orbit coupling a gap in r²SCAN+rVV10 is usually too narrow, so it needn't be nearer the real one than the gap without."], "caution": "Some of these results are doubtful; see the notes after them.", "values": {"gap_slope_with_pressure_meV_per_GPa": -33.2, "gap_slope_with_log_volume_eV": 0.5, "least_direct_gap_slope_with_log_volume_eV": 0.87, "hydrostatic_bulk_modulus_GPa": 14.9}, "structure": {"cell": {"a": 14.355, "b": 3.895, "c": 12.164, "beta": 118.92}, "sites": [["Nb", "4c", 0.116, 0, 0.1858], ["O", "4c", 0.109, 0.536, 0.1754], ["I", "4c", 0.106, 0.0415, 0.3982], ["I", "4c", 0.1743, 0.5424, 0.7234], ["Br", "4c", 0.097, 0.0496, 0.9528]], "relaxed_in": "r²SCAN+rVV10", "starting_structure": "a calculated one, made by putting other elements into a structure from the Materials Project or the Crystallography Open Database and relaxing it with the learned potential PET-OMat"}, "ground_state": {"method": "r²SCAN+rVV10", "program": "dft", "energy_above_hull_meV_per_atom": 2, "band_gap_eV": 1.29, "band_gap_with_spin_orbit_eV": 1.15, "magnetic_order": "none"}, "notes_on_the_results": {"notes": ["With 2% less and more volume (steps of 0.02 in ln V), and the shape and atoms relaxed, the pressure changes by +0.33 and −0.27 GPa, which is a bulk modulus of 14.9 GPa. Each 1% of volume changes a by 0.62%, b by 0.13% and c by 0.38%, and the angles too.", "The r²SCAN+rVV10 gap changes by −12 meV when squeezed and by +8 meV when stretched, so dE/d ln V is 0.50 eV and dE/dP is −33.2 meV per GPa.", "The least direct gap changes by −18 meV when squeezed and by +17 meV when stretched, so its dE/d ln V is 0.87 eV and its dE/dP is −58.4 meV per GPa.", "A slope of under 1 eV in the volume is within the method's error, so even its sign is unsure."]}, "run_times": {"this_property": ["r²SCAN+rVV10 relaxation in a fixed cell, 9 runs (10 atoms, 135 k-points): from 9 s (3 steps) to 55 s (5 steps) on 16 vCPUs, summing to 4.6 min.", "r²SCAN+rVV10 single point with band energies (10 atoms, 36 k-points, bands at 39 k-points): 33 s on 4 vCPUs (Intel Xeon).", "r²SCAN+rVV10 single point with band energies, 2 runs (10 atoms, 36 k-points): 6 s (bands at 41 k-points) and 18 s (bands at 64 k-points) on 16 vCPUs.", "Together these used 83 vCPU-minutes."]}}